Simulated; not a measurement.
{"formula": "ZnMn3(P2O7)2", "space_group": "P2_1/c", "property": "electric field gradients and quadrupole couplings", "method": {"name": "r²SCAN+U (U = 1.7 eV on Mn)", "program": "dft", "known_error": "In our tests on 74 crystals, none a known magnet or with a U, 83 quadrupole couplings lay typically 10% from the measured ones, but small ones can be far off, and in four salts with nearly degenerate d orbitals Fe's Mössbauer splittings were mostly 1.6 to 3 times too large."}, "notes": ["The gradients are for atoms at rest. Vzz is the tensor's principal value of largest size. A coupling is the size of eQVzz/h, for the isotope's tabulated quadrupole moment Q (Stone, IAEA, INDC(NDS)-0833, 2021). A site's number counts its element's sites in the structure's order.", "The gradients are those of the magnetic state, whose order, uneven filling of the orbitals or slight distortion can give a site a gradient or an asymmetry that the structure's symmetry forbids. Where it makes a site's atoms differ, the largest is given. An NQR line leaves out the hyperfine field of that order, which would split it.", "The remaining notes are on the crystal's structure and ground state.", "In our tests on oxides of divalent Mn or Ni, the gap in r²SCAN with a U was mostly too narrow, by up to 1.8 eV.", "r²SCAN+U can choose the wrong magnetic order, or give one to a crystal that really has none."], "caution": "The crystal's structure or ground state is in some doubt; see the notes after the results.", "structure": {"cell": {"a": 7.498, "b": 7.337, "c": 9.896, "beta": 114.27}, "sites": [["Zn", "2a", 0, 0, 0], ["Mn", "2b", 0.5, 0, 0], ["Mn", "4e", 0.3099, 0.1196, 0.4748], ["P", "4e", 0.0925, 0.1036, 0.6946], ["P", "4e", 0.3521, 0.706, 0.1808], ["O", "4e", 0.114, 0.5666, 0.8272], ["O", "4e", 0.1245, 0.2518, 0.5988], ["O", "4e", 0.1607, 0.5836, 0.1453], ["O", "4e", 0.2259, 0.1272, 0.8602], ["O", "4e", 0.277, 0.6156, 0.5978], ["O", "4e", 0.4706, 0.601, 0.1132], ["O", "4e", 0.4572, 0.7172, 0.3483]], "relaxed_in": "r²SCAN+U (U = 1.7 eV on Mn)", "starting_structure": "a calculated one from the Materials Project"}, "values": {"sites": {"Zn": {"Vzz_1e21_V_per_m2": 11.9, "asymmetry": 0.1, "isotope": "67Zn", "quadrupole_coupling_size_MHz": 35.1, "highest_NQR_line_MHz": 10.5}, "Mn1": {"Vzz_1e21_V_per_m2": 6.41, "asymmetry": 0.43, "Vzz_axis": "at 84° to its shortest bond (to O)", "isotope": "55Mn", "quadrupole_coupling_size_MHz": 51.1, "highest_NQR_line_MHz": 14.8}, "Mn2": {"Vzz_1e21_V_per_m2": 3.87, "asymmetry": 0.32, "Vzz_axis": "at 86° to its shortest bond (to O)", "isotope": "55Mn", "quadrupole_coupling_size_MHz": 30.9, "highest_NQR_line_MHz": 9.09}, "P1": {"Vzz_1e21_V_per_m2": 6.56, "asymmetry": 0.46}, "P2": {"Vzz_1e21_V_per_m2": 6.21, "asymmetry": 0.23}, "O1": {"Vzz_1e21_V_per_m2": 8.26, "asymmetry": 0.32, "isotope": "17O", "quadrupole_coupling_size_MHz": 5.11, "highest_NQR_line_MHz": 1.5}, "O2": {"Vzz_1e21_V_per_m2": 9.73, "asymmetry": 0.72, "isotope": "17O", "quadrupole_coupling_size_MHz": 6.02, "highest_NQR_line_MHz": 1.67}, "O3": {"Vzz_1e21_V_per_m2": 13.8, "asymmetry": 0.23, "isotope": "17O", "quadrupole_coupling_size_MHz": 8.56, "highest_NQR_line_MHz": 2.54}, "O4": {"Vzz_1e21_V_per_m2": 8.66, "asymmetry": 0.32, "isotope": "17O", "quadrupole_coupling_size_MHz": 5.36, "highest_NQR_line_MHz": 1.58}, "O5": {"Vzz_1e21_V_per_m2": 9.54, "asymmetry": 0.79, "isotope": "17O", "quadrupole_coupling_size_MHz": 5.91, "highest_NQR_line_MHz": 1.62}, "O6": {"Vzz_1e21_V_per_m2": 9.1, "asymmetry": 0.63, "isotope": "17O", "quadrupole_coupling_size_MHz": 5.63, "highest_NQR_line_MHz": 1.59}, "O7": {"Vzz_1e21_V_per_m2": 9.86, "asymmetry": 0.55, "isotope": "17O", "quadrupole_coupling_size_MHz": 6.11, "highest_NQR_line_MHz": 1.74}}}, "ground_state": {"method": "r²SCAN+U", "program": "dft", "energy_above_hull_meV_per_atom": 60, "magnetic_order": "ferrimagnetic", "kind_of_order_is_decided_in_this_method": false}, "notes_on_the_results": {"notes": ["By Löwdin's projections, Mn1's d orbitals hold 5.19 electrons, and dxy + dx²−y² − (dxz + dyz)/2 − dz² is +0.03, with z along the axis of Vzz; Mn2's d orbitals hold 5.20 electrons, and dxy + dx²−y² − (dxz + dyz)/2 − dz² is +0.02, with z along the axis of Vzz. These counts move charge from anions to cations, so they compare only between sites with like neighbours, and to about 0.03 electron. A positive imbalance makes Vzz more positive, but uneven p orbitals, which aren't counted, often outweigh it.", "The remaining notes are on the crystal's structure and ground state.", "The magnetic order is undecided, since the lowest states are too close to rank with confidence."]}, "run_times": {"this_property": ["r²SCAN+U single point with electric field gradients (44 atoms, 100 k-points, spin-polarised): 94 s on 16 vCPUs (AMD EPYC).", "r²SCAN+U single point (44 atoms, 100 k-points, spin-polarised): 1.9 min on 16 vCPUs (AMD EPYC).", "Together these used 56 vCPU-minutes."]}}